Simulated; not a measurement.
{"series": "Layers of SiH*, on the faces of conductors", "what_changes": "the face", "about": "These values are gathered from the members' own records, and the series may have further members that aren't given here. A pair of members is compared in the methods that have both. The methods disagree on it if two put it in opposite orders, each by more than any stated margin, and it's otherwise too close to tell if one is within that margin. Signs are counted likewise. A percentage is null where the mean size is within the margin. Agreement between methods doesn't show that they're right.", "quantities": [{"quantity": "the rise in the mean energy of a copy from a lone one to 5 a nm², with the layer's energy taken as linear between the calculated counts, in eV", "methods_and_checks": ["Plane-wave PAW DFT. rev-vdW-DF2 made the structures and vibrations, from starts that learned potentials proposed, and r²SCAN+rVV10, optB88-vdW and RPBE are single points on those structures. optB88-vdW is close kin to rev-vdW-DF2, so their agreement shows little. RPBE has no dispersion, so it binds large fragments too weakly, to the slab and to each other. A star marks what is adsorbed. Energies are electronic, with no zero-point energy unless they say so. PET-MAD ran with D3 dispersion. Each layer is the lowest that was found with every copy whole and touching the slab, and with no atom of the slab over about 1.8 Å from its site. It has to repeat with the cell, so an order that doesn't fit is missed. Copies may not come within bonding distance, of about 1.25 single bonds, except by metal, Si or B atoms, or as bare P. Nothing here tests a layer against breaking up, or against a compound of the film. Against the 7 densest layers seen in vacuum on Ru and Rh, the mean absolute error was 0.10 of a layer (17% of the mean size) in rev-vdW-DF2, 0.14 (23%) in r²SCAN+rVV10, 0.10 (17%) in optB88-vdW and 0.08 (14%) in RPBE. Ours end where one more molecule binds by under 30 kT, partly at assumed temperatures, and Cl's and Br's were 56% and 31% too dense in rev-vdW-DF2, though slow sticking may limit the measured ones. Against 2 measured falls of binding with coverage on Ru, the mean absolute error was 0.18 eV (41% of the mean size) in rev-vdW-DF2, 0.15 (34%) in r²SCAN+rVV10, 0.18 (40%) in optB88-vdW and 0.07 (16%) in RPBE. So rev-vdW-DF2 met our pass mark (20% in the layers, and 0.2 eV and 50% in the falls). No measured case was of a large ligand, or on Mo or a compound."], "members": [{"member": "C49-TiSi₂(021)", "note": "Its own record lists doubts.", "rev-vdW-DF2": 0.14, "r²SCAN+rVV10": 0.18, "optB88-vdW": 0.11, "RPBE": 0.18}, {"member": "C54-TiSi₂(111)", "note": "It includes a rebuilding of the face, and so isn't only the copies' effect on each other.", "rev-vdW-DF2": -0.21, "r²SCAN+rVV10": -0.26, "optB88-vdW": -0.24, "RPBE": -0.22}, {"member": "C54-TiSi₂(131)", "rev-vdW-DF2": 0.27, "r²SCAN+rVV10": 0.24, "optB88-vdW": 0.27, "RPBE": 0.26}, {"member": "Co(0001)", "note": "Its own record lists doubts.", "rev-vdW-DF2": -0.21, "r²SCAN+rVV10": -0.33, "optB88-vdW": -0.19, "RPBE": -0.18}, {"member": "CoSi(100)", "note": "Its own record lists doubts.", "rev-vdW-DF2": -0.27, "r²SCAN+rVV10": -0.3, "optB88-vdW": -0.28, "RPBE": -0.3}, {"member": "CoSi₂(110)", "rev-vdW-DF2": 0.04, "r²SCAN+rVV10": 0.16, "optB88-vdW": -0.03, "RPBE": 0.12}, {"member": "CoSi₂(111)", "rev-vdW-DF2": -0.04, "r²SCAN+rVV10": 0.14, "optB88-vdW": -0.14, "RPBE": 0.12}, {"member": "CsCl-type RuSi(110)", "note": "It includes a rebuilding of the face, and so isn't only the copies' effect on each other.", "rev-vdW-DF2": -0.21, "r²SCAN+rVV10": -0.23, "optB88-vdW": -0.23, "RPBE": -0.24}, {"member": "Cu(111)", "rev-vdW-DF2": -0.42, "r²SCAN+rVV10": -0.41, "optB88-vdW": -0.41, "RPBE": -0.46}, {"member": "HfSi(210)", "rev-vdW-DF2": -0.22, "r²SCAN+rVV10": -0.3, "optB88-vdW": -0.19, "RPBE": -0.26}, {"member": "Ir(100)", "rev-vdW-DF2": -0.07, "r²SCAN+rVV10": -0.07, "optB88-vdW": -0.07, "RPBE": -0.06}, {"member": "Ir(111)", "rev-vdW-DF2": 0.14, "r²SCAN+rVV10": 0.15, "optB88-vdW": 0.15, "RPBE": 0.16}, {"member": "Ir(211)", "rev-vdW-DF2": 0.39, "r²SCAN+rVV10": 0.46, "optB88-vdW": 0.38, "RPBE": 0.39}, {"member": "IrSi(011)", "rev-vdW-DF2": -0.22, "r²SCAN+rVV10": -0.23, "optB88-vdW": -0.23, "RPBE": -0.11}, {"member": "MnP-type RhSi(011)", "rev-vdW-DF2": -0.13, "r²SCAN+rVV10": -0.12, "optB88-vdW": -0.13, "RPBE": -0.04}, {"member": "Mo(110)", "note": "Its own record lists doubts.", "rev-vdW-DF2": -0.06, "r²SCAN+rVV10": -0.07, "optB88-vdW": -0.03, "RPBE": -0.03}, {"member": "Mo(111)", "rev-vdW-DF2": -0.29, "r²SCAN+rVV10": -0.27, "optB88-vdW": -0.27, "RPBE": -0.23}, {"member": "Mo(321)", "rev-vdW-DF2": 0.17, "r²SCAN+rVV10": 0.19, "optB88-vdW": 0.15, "RPBE": 0.12}, {"member": "Mo₃Si(110)", "rev-vdW-DF2": -0.01, "r²SCAN+rVV10": -0.01, "optB88-vdW": 0.02, "RPBE": 0.01}, {"member": "Mo₅Si₃(110)", "rev-vdW-DF2": 0.03, "r²SCAN+rVV10": 0.05, "optB88-vdW": 0.04, "RPBE": 0.0}, {"member": "NbSi₂(10-12)", "note": "Its own record lists doubts.", "rev-vdW-DF2": 0.05, "r²SCAN+rVV10": 0.06, "optB88-vdW": 0.05, "RPBE": 0.05}, {"member": "Ni(111)", "note": "Its own record lists doubts.", "rev-vdW-DF2": -0.05, "r²SCAN+rVV10": -0.18, "optB88-vdW": -0.02, "RPBE": -0.05}, {"member": "NiSi(010)", "rev-vdW-DF2": -0.11, "r²SCAN+rVV10": -0.11, "optB88-vdW": -0.1, "RPBE": -0.07}, {"member": "NiSi(111)", "note": "Its own record lists doubts.", "rev-vdW-DF2": 0.44, "r²SCAN+rVV10": 0.55, "optB88-vdW": 0.4, "RPBE": 0.46}, {"member": "NiSi₂(111)", "note": "Its own record lists doubts.", "rev-vdW-DF2": -0.34, "r²SCAN+rVV10": -0.42, "optB88-vdW": -0.36, "RPBE": -0.33}, {"member": "Pt(111)", "note": "Its own record lists doubts.", "rev-vdW-DF2": 0.15, "r²SCAN+rVV10": 0.13, "optB88-vdW": 0.15, "RPBE": 0.11}, {"member": "PtSi(011)", "note": "Its own record lists doubts.", "rev-vdW-DF2": -0.16, "r²SCAN+rVV10": -0.25, "optB88-vdW": -0.18, "RPBE": -0.21}, {"member": "Rh(100)", "rev-vdW-DF2": -0.11, "r²SCAN+rVV10": -0.1, "optB88-vdW": -0.1, "RPBE": -0.07}, {"member": "Rh(111)", "note": "Its own record lists doubts.", "rev-vdW-DF2": -0.04, "r²SCAN+rVV10": -0.06, "optB88-vdW": -0.02, "RPBE": -0.02}, {"member": "Rh(211)", "rev-vdW-DF2": 0.23, "r²SCAN+rVV10": 0.24, "optB88-vdW": 0.26, "RPBE": 0.23}, {"member": "Ru(0001)", "rev-vdW-DF2": -0.15, "r²SCAN+rVV10": -0.18, "optB88-vdW": -0.12, "RPBE": -0.15}, {"member": "Ru(10-11)", "rev-vdW-DF2": 0.08, "r²SCAN+rVV10": 0.08, "optB88-vdW": 0.09, "RPBE": 0.09}, {"member": "Ru(10-15)", "note": "Its own record lists doubts.", "rev-vdW-DF2": 0.24, "r²SCAN+rVV10": 0.27, "optB88-vdW": 0.23, "RPBE": 0.2}, {"member": "ScSi(010)", "rev-vdW-DF2": 0.39, "r²SCAN+rVV10": 0.46, "optB88-vdW": 0.39, "RPBE": 0.46}, {"member": "TaSi₂(10-12)", "note": "Its own record lists doubts.", "rev-vdW-DF2": 0.02, "r²SCAN+rVV10": 0.02, "optB88-vdW": 0.01, "RPBE": 0.02}, {"member": "TiSi(210)", "note": "Its own record lists doubts.", "rev-vdW-DF2": -0.31, "r²SCAN+rVV10": -0.39, "optB88-vdW": -0.28, "RPBE": -0.39}, {"member": "Ti₅Si₃(0001)", "note": "Its own record lists doubts.", "rev-vdW-DF2": 0.13, "r²SCAN+rVV10": 0.06, "optB88-vdW": 0.13, "RPBE": 0.01}, {"member": "W(110)", "rev-vdW-DF2": -0.07, "r²SCAN+rVV10": -0.03, "optB88-vdW": -0.06, "RPBE": -0.03}, {"member": "ZrSi₂(021)", "note": "Its own record lists doubts.", "rev-vdW-DF2": 0.21, "r²SCAN+rVV10": 0.32, "optB88-vdW": 0.2, "RPBE": 0.26}, {"member": "hexagonal MoSi₂(10-11)", "rev-vdW-DF2": 0.22, "r²SCAN+rVV10": 0.16, "optB88-vdW": 0.23, "RPBE": 0.22}, {"member": "tetragonal MoSi₂(110)", "rev-vdW-DF2": 0.1, "r²SCAN+rVV10": 0.16, "optB88-vdW": 0.12, "RPBE": 0.11}, {"member": "tetragonal MoSi₂(112)", "note": "Its own record lists doubts.", "rev-vdW-DF2": -0.02, "r²SCAN+rVV10": 0.04, "optB88-vdW": -0.08, "RPBE": -0.01}, {"member": "tetragonal WSi₂(112)", "note": "It includes a rebuilding of the face, and so isn't only the copies' effect on each other.", "rev-vdW-DF2": -0.03, "r²SCAN+rVV10": 0.04, "optB88-vdW": -0.03, "RPBE": 0.0}, {"member": "δ-Ni₂Si(100)", "note": "Its own record lists doubts.", "rev-vdW-DF2": -0.03, "r²SCAN+rVV10": 0.02, "optB88-vdW": -0.04, "RPBE": 0.02}], "agreement": {"margin": 0.03, "all methods but RPBE": {"on_each_member's_sign": {"agree": 32, "disagree": 2, "too_close_to_tell": 10}, "on_each_pair's_order": {"agree": 772, "disagree": 42, "too_close_to_tell": 132}}, "all methods": {"on_each_member's_sign": {"agree": 31, "disagree": 2, "too_close_to_tell": 11}, "on_each_pair's_order": {"agree": 751, "disagree": 49, "too_close_to_tell": 146}}, "r²SCAN+rVV10 against rev-vdW-DF2": {"on_each_member's_sign": {"agree": 36, "disagree": 1, "too_close_to_tell": 7}, "on_each_pair's_order": {"agree": 805, "disagree": 12, "too_close_to_tell": 129}, "mean_difference": 0.00455, "mean_absolute_difference_as_percent_of_the_mean_size": 28.5, "mean_absolute_difference_in_changes_between_members_as_percent_of_their_mean_size": 30.3}, "optB88-vdW against rev-vdW-DF2": {"on_each_member's_sign": {"agree": 34, "disagree": 0, "too_close_to_tell": 10}, "on_each_pair's_order": {"agree": 826, "disagree": 4, "too_close_to_tell": 116}, "mean_difference": -0.0025, "mean_absolute_difference_as_percent_of_the_mean_size": 11.8, "mean_absolute_difference_in_changes_between_members_as_percent_of_their_mean_size": 12.4}, "RPBE against rev-vdW-DF2": {"on_each_member's_sign": {"agree": 33, "disagree": 1, "too_close_to_tell": 10}, "on_each_pair's_order": {"agree": 800, "disagree": 9, "too_close_to_tell": 137}, "mean_difference": 0.0109, "mean_absolute_difference_as_percent_of_the_mean_size": 22.4, "mean_absolute_difference_in_changes_between_members_as_percent_of_their_mean_size": 23.3}}}]}